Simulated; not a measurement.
{"formula": "Tl3Ca2UTe6", "space_group": "C2/m", "property": "effective masses", "method": {"name": "r²SCAN+rVV10 without spin–orbit coupling or phonons, as the bare bands' conductivity masses, averaged over each edge's carriers at 300 K", "program": "The DFT code and BoltzTraP2 26.3.1"}, "notes": ["A carrier's mass is the harmonic mean over directions.", "The distance to the next band is the least at one k-point, among the states within 0.1 eV of the edge.", "The masses are averaged over magnetic domains.", "The moments are held in their order, which a real crystal may have lost at 300 K. Another order, even of nearly the same energy, can halve or double a heavy mass.", "In reality an actinide's 5f bands are much changed by spin–orbit coupling and by correlation, which are left out, so the figures for any edge that is made of them are only a rough guide.", "The remaining notes are on the crystal's structure and ground state.", "A partly filled 5f shell has several states in r²SCAN, and a calculation can end in one that is up to 0.1 eV per atom above the lowest, with another gap and another ranking of the magnetic orders.", "The ground state's moments on uranium are the spins alone, without the orbital moments that spin–orbit coupling brings. The real moments on uranium, and their order, may be quite different, or they may vanish.", "With moments on an open 5f shell, the gap in r²SCAN+rVV10 was typically one to two thirds of HSE06's in our tests, both without spin–orbit coupling, which may narrow them.", "r²SCAN+rVV10 can choose the wrong magnetic order, or give one to a crystal that really has none."], "caution": "Some of these results are doubtful; see the notes after them.", "structure": {"cell": {"a": 7.75, "b": 13.37, "c": 8.407, "beta": 107.67}, "sites": [["Tl", "2a", 0, 0, 0], ["Tl", "4g", 0, 0.3296, 0], ["Ca", "4h", 0, 0.1656, 0.5], ["U", "2d", 0, 0.5, 0.5], ["Te", "4i", 0.2588, 0, 0.7235], ["Te", "8j", 0.2303, 0.3418, 0.7163]], "relaxed_in": "r²SCAN+rVV10", "starting_structure": "a calculated one from the Alexandria database"}, "values": {"electron_mass_mₑ": 3.7, "electron_masses_by_direction_mₑ": {"along b": 2.2, "at 11° from [101]": 5.2, "at 6° from [10−1]": 6.0}, "electron_density_of_states_mass_mₑ": 5.3, "effective_density_of_conduction_states_at_300_K_per_cm3": 3.1e+20, "distance_to_the_next_conduction_band_of_its_spin_eV": 0.01, "hole_mass_mₑ": 0.72, "hole_masses_by_direction_mₑ": {"at 7° from the normal to the ab plane": 0.59, "along b": 0.61, "at 7° from a": 1.2}, "hole_density_of_states_mass_mₑ": 0.82, "effective_density_of_valence_states_at_300_K_per_cm3": 1.9e+19, "distance_to_the_next_valence_band_of_its_spin_eV": 0.31}, "ground_state": {"method": "r²SCAN+rVV10", "program": "dft", "energy_above_hull_meV_per_atom": 8, "magnetic_order": "antiferromagnetic"}, "notes_on_the_results": {"notes": ["The magnetic cell is twice as large as the crystal's primitive cell. That folds the bands, so the next band can be the same one, brought from another wavevector.", "The remaining notes are on the crystal's structure and ground state.", "The ground state's band edges weren't searched for again with spin–orbit coupling, so its gap with that may be too wide."], "on_the_method": {"known_error": "We have no test on magnets or on bands as narrow as its electrons', whose masses depend strongly on the functional, and whose real carriers often hop as small polarons."}}, "run_times": {"this_property": ["r²SCAN+rVV10 single point with band energies, 6 runs (24 atoms, 120 k-points, spin-polarised): from 5.9 min (bands at 42 k-points) to 16 min (bands at 320 k-points) on 16 vCPUs (Intel Xeon), summing to 61 min.", "BoltzTraP2, band interpolation and Boltzmann transport (24 atoms, 12 bands, 632 irreducible k-points): 28 s on 4 vCPUs (AMD EPYC).", "Together these used 16 vCPU-hours."]}}